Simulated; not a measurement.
{"title": "A matched pair for the selective deposition of HfO₂: HfCl₄, with SiMe₃(NMe₂) as the inhibitor, on W(110) and on SiO₂", "precursor": "HfCl₄ [hafnium tetrachloride]", "inhibitor": "SiMe₃(NMe₂) [(dimethylamino)trimethylsilane]", "co-reactant": "H₂O [water]", "series": ["Selective deposition: HfCl₄ [hafnium tetrachloride], after SiMe₃(NMe₂) [(dimethylamino)trimethylsilane], on two surfaces. The first is each member in turn, and the second is amorphous SiO₂ with 4.1 OH per nm²", "Selective deposition: each precursor, after SiMe₃(NMe₂) [(dimethylamino)trimethylsilane], on two surfaces. The first is bare W(110), and the second is amorphous SiO₂ with 4.1 OH per nm²", "Selective deposition: HfCl₄ [hafnium tetrachloride], after each inhibitor, on two surfaces. The first is bare W(110), and the second is amorphous SiO₂ with 4.1 OH per nm²"], "method": "Plane-wave PAW DFT, on periodic slabs. Learned potentials quenched any glass and proposed the poses and paths, and r²SCAN+rVV10 refined the lowest, so it gives the structures, bond lengths and charges. The other functionals' energies are single points on those structures, with hybrids only where the slab has a gap. A lower pose or path may exist, and only a few sorts of first reaction were searched. On a layer those were up to three sorts at what is left of the surface, and one attack on the inhibitor.", "known_errors": "Such calculations failed our test of whether they predict a measured selectivity. A kinetic rule, which we fixed beforehand, turned their energies into a call of growth on one surface, on the other, or with no selectivity. It was right for 22 of 50 published cases (44%), where always saying “no selectivity” is right for 25. Of the 25 selective cases it got 6 and had 3 backwards, and it called 9 of the other 25 selective. Where all the functionals agreed it was right for 19 of 38. On 24 further cases it got 11, as does that same guess. This tests the slabs, the energies and that rule together, and says nothing of any one energy's accuracy. The simpler comparisons of rates that are given here weren't tested themselves, and neither they nor the methods' agreement should be read as a forecast of whether or where a film grows. Each surface is one small, ideal patch, which is taken to stay as it is. A rate is that of the most reactive site that was found, however scarce, so a face with few such sites can seem as reactive as one with many. Steps, grain boundaries, dirt, later reactions, the precursor's decomposition in the gas and the growth of nuclei are left out, so a ratio of first steps' rates isn't a film's selectivity. This method's transition states missed our check against measurements: r²SCAN+rVV10 put 18 of 19, mostly of small molecules on silicon and metals, lower against the gas than experiments do, and was off by 0.38 eV on average (76% of their mean size, or 3.7 decades in a rate at 250 °C), and rev-vdW-DF2 by 0.30 eV (59%). A second check judged r²SCAN+rVV10's mean errors by pass marks that we fixed beforehand. Its measurements are mostly of small molecules, and its desorptions mostly of weakly bound ones, near 200 K. The 55 free-energy barriers to desorption from metals were 22% off, mostly too high, which passes, but is no better than guessing one value for all (rev-vdW-DF2 was 30% off, mostly too low, and misses). Without Au and Ag r²SCAN+rVV10's error is 32%, which would miss. The 31 on bare oxides and graphite were 18% off, which passes (rev-vdW-DF2 was 29% off, and misses). The 20 prefactors of desorption were 1.5 decades off, mostly too high, which only just passes, but is no better than guessing one value for all. The 16 free-energy barriers to a first reaction on metals were 26% off, mostly too low, which misses (rev-vdW-DF2 was 26% off, mostly too low, and misses). The 14 free-energy barriers to a layer's decomposition on metals were 51% off, mostly too high, which misses, and is no better than guessing one value for all (rev-vdW-DF2 was 50% off, and misses). The worst was four times too high, in a perfect layer that left its fragments no free site, and 3 more layers gave no value. The 10 chances that a precursor reacts at a collision were 4.2 decades off, too high in 8, which misses, and is no better than guessing one value for all (rev-vdW-DF2 was 4.0 decades off, too high in 8, and misses). About half of those references are our estimates from the dose that saturates a face, whereas the calculation is for its best site. The 12 chances that H₂ or CH₄ reacts at a collision with a metal were 1.6 decades off, too high in 12, which passes (rev-vdW-DF2 was 1.0 decades off, too high in 10, and passes). The 43 full layers' densities were 27% off, which misses. On metals the outcome was right for 42 of 43 molecules that react on heating, and 18 of 27 that leave whole, which misses. Another 5 of its slowest cases hadn't ended. No rate was checked for a precursor of Mo, Ru or Hf, on a native oxide, or for any precursor on a layer. The SiO₂ slab isn't in its lowest form. The values here count from the slab as it was prepared, unless they say otherwise.", "definitions": "Energies are electronic ones, in eV, with no zero-point term. A binding energy, a top and a reaction energy count from the surface and the molecule apart, and are negative where they lie lower. A reaction's top is its highest saddle, or what stands in for one, and its products may lie higher still. Its barrier is that top above the whole molecule's bound state, as it's given. No barrier was searched between that state and the gas or a path's start, so the desorption barrier is taken as the binding's size. A reaction's values are those of the site where its path was followed, and its product may lie lower at another. A table of the fastest reaction's rates takes each method's own fastest at each temperature. But on a layer each reaction's way in from the gas was followed too, and gives the top where it's the harder step. A layer's loss counts from the intact layer, with any co-reactant apart. It's that of one of the better-held molecules, so a weaker one may go sooner, and the last ones later. A method that has no value for it is given r²SCAN+rVV10's in the fates. Those and the uptakes are a freshly dosed layer's, before any co-reactant. A star marks what is bound to the surface, and ·H a molecule or ligand that has taken up a hydrogen.", "rates": {"about": "Rates are by transition-state theory, from each named method's energies on r²SCAN+rVV10's structures, with a value for each temperature. The spread is the range of the methods' logarithms. rev-vdW-DF2 and optB88-vdW are close kin, so their agreement shows little. Gases are ideal, with their translation, rigid rotation, symmetry number and spin. Calculated vibrations are r²SCAN+rVV10's harmonic ones, of the whole molecule and of the surface's light atoms that it engages. A small imaginary one counts as real, and any under 50 cm⁻¹ is raised to that. Vibrations from the clean face are r²SCAN+rVV10's harmonic ones for the same sort of state without the inhibitor, so they leave out any entropy that crowding takes. Estimated vibrations come from a rule of ours, which turns a gas's rigid motions into soft vibrations and is fitted to calculated ones, so their prefactors are only typical ones. On 919 calculated states, most of them outside that fit, it misses the free energy's thermal part by 12% on average (about 13-fold in a rate at 280 °C), and by far more with bulky ligands, so it's shifted to match a like calculated state where there is one. Every site is taken to cover 0.2 nm², to match the calculated one, to ignore its neighbours and to trap each molecule that strikes it while it's empty. Desorption follows from that by detailed balance. “At once” marks a constant over kT/h, about 10¹³ s⁻¹, where this theory fails and no spread is given. A reaction's rate is how fast an unreacted site is converted for good, if that were its only reaction. A product can fall back until its by-product leaves, or until a further step uses it up, which is assumed to take a second. Only the time that a site spends unreacted is counted, unless a reaction's note says otherwise, so a rate can exceed that step's. A layer's group that leaves as a molecule counts as lost only once it's in the gas. An H atom that splits off an arriving molecule on a metal is assumed not to return. The rate includes the wait for a molecule, so it can't exceed the collisions, and methods that all reach that limit may still differ on the barrier. Tunnelling, other conformers and a weakly bound molecule's free gliding are left out, so the spread isn't the whole error. These are single steps on an ideal face, and not rates of growth.", "celsius": [150, 250, 350], "pressures_Pa": {"inhibitor": 100, "co-reactant": 100}}, "surfaces": {"W(110)": {"is": "bare W(110)", "work_function_eV": {"r²SCAN+rVV10": 4.99}}, "SiO₂": {"is": "amorphous SiO₂ with 4.1 OH per nm²", "note": "This is one patch of 1.5 nm² of one glass, whose sites differ from each other and from other patches'. It has strained small rings, and hollows about 5 Å deep.", "slab's_band_edges_from_the_vacuum_eV": {"r²SCAN+rVV10": {"highest_filled": -8.15, "lowest_empty": -1.93}, "HSE06-D3(BJ)": {"highest_filled": -9.09, "lowest_empty": -1.75}}}}, "precursor_on_the_clean_surfaces": {"W(110)": {"cell": "1.13 nm², 64 atoms before the gas, 3×3 k-points and 510 eV", "whole_molecule": {"held_by": "4 bonds between its Hf and the face's W and 3 bonds between its Cl and the face's W", "shortest_distances_Å": {"its Hf to the face's W": 2.76, "its Cl to the face's W": 2.51}, "its_most_stretched_bond": "Hf–Cl, by 10%", "bader_charge_of_the_bound_molecule_e": -0.65, "binding_energy_eV": {"r²SCAN+rVV10": -3.09, "rev-vdW-DF2": -2.74, "optB88-vdW": -2.7, "spread": "0.39 eV (13%)"}, "vibrations": "calculated", "desorption": {"log10_prefactor_per_second_at_250_C": 17.4, "log10_rate_constant_per_second": {"r²SCAN+rVV10": [-18.1, -11.3, -6.7], "rev-vdW-DF2": [-14.0, -8.0, -3.9], "optB88-vdW": [-13.5, -7.6, -3.6], "spread": [4.6, 3.7, 3.1]}}}, "fastest_reaction_by_r²SCAN+rVV10_at_250_C": {"equation": "HfCl₄ → HfCl₃* + Cl*", "doubts": ["Some of these results are doubtful; see the notes after them."], "sort": "scission of its Hf–Cl bond", "lengths_at_its_top_Å": {"Hf–Cl, parting": 3.27}, "bader_charge_of_the_gas's_atoms_at_its_end_e": -1.16, "reaction_energy_eV": {"rev-vdW-DF2": -2.66, "optB88-vdW": -2.48}, "vibrations": "calculated", "log10_prefactor_per_second_at_250_C": 12.2, "notes_on_the_results": {"doubts": ["By r²SCAN+rVV10 at 250 °C its product mostly falls back, so its rate rests on the assumed further step, and would be higher if that is quicker, as when its parts move apart on the metal or one of them desorbs."]}}}, "SiO₂": {"cell": "1.45 nm², 101 atoms before the gas, 1×1 k-points and 540 eV", "whole_molecule": {"held_by": "2 bonds between its Hf and the face's O and 2 hydrogen bonds between its Cl and the face's H", "shortest_distances_Å": {"its Hf to the face's O": 2.32, "its Cl to the face's H": 2.36}, "its_most_stretched_bond": "Hf–Cl, by 6%", "bader_charge_of_the_bound_molecule_e": -0.04, "binding_energy_eV": {"r²SCAN+rVV10": -1.32, "rev-vdW-DF2": -1.03, "optB88-vdW": -1.28, "HSE06-D3(BJ)": -1.36, "ωB97M-V": -1.44, "spread": "0.41 eV (31%)"}, "vibrations": "calculated", "desorption": {"log10_prefactor_per_second_at_250_C": 17.4, "log10_rate_constant_per_second": {"r²SCAN+rVV10": [3.0, 5.7, 7.6], "rev-vdW-DF2": [6.4, 8.5, 9.9], "optB88-vdW": [3.5, 6.2, 8.0], "HSE06-D3(BJ)": [2.5, 5.4, 7.3], "ωB97M-V": [1.6, 4.6, 6.7], "spread": [4.8, 3.9, 3.2]}}}, "fastest_reaction_by_r²SCAN+rVV10_at_250_C": {"equation": "O–H* + HfCl₄ → O–HfCl₃* + HCl", "sort": "exchange of its Cl with the face's O–H", "lengths_at_its_top_Å": {"O–H, parting": 1.39, "H–Cl, forming": 1.43, "Hf–O, forming": 2.1}, "reaction_energy_with_the_by_product_in_the_gas_eV": {"r²SCAN+rVV10": -0.56, "rev-vdW-DF2": -0.43, "optB88-vdW": -0.59, "HSE06-D3(BJ)": -0.66, "ωB97M-V": -0.67, "spread": "0.24 eV (43%)"}, "desorption_barrier_of_the_by_product_eV": {"r²SCAN+rVV10": 0.5, "rev-vdW-DF2": 0.4, "optB88-vdW": 0.49, "HSE06-D3(BJ)": 0.43, "ωB97M-V": 0.49, "spread": "0.10 eV (20%)"}, "vibrations": "calculated", "log10_prefactor_per_second_at_250_C": 12.5}}}, "inhibitor_on_the_clean_surfaces": {"W(110)": {"cell": "1.13 nm², 64 atoms before the gas, 3×3 k-points and 510 eV", "whole_molecule": {"held_by": "1 bond between its N and the face's W", "shortest_distances_Å": {"its N to the face's W": 2.41}, "its_most_stretched_bond": "Si–N, by 6%", "bader_charge_of_the_bound_molecule_e": -0.08, "binding_energy_eV": {"r²SCAN+rVV10": -1.38, "rev-vdW-DF2": -1.11, "optB88-vdW": -1.14, "spread": "0.27 eV (20%)"}, "vibrations": "calculated", "desorption": {"log10_prefactor_per_second_at_250_C": 19.1, "log10_rate_constant_per_second": {"r²SCAN+rVV10": [3.1, 6.2, 8.3], "rev-vdW-DF2": [6.4, 8.8, 10.5], "optB88-vdW": [6.1, 8.6, 10.2], "spread": [3.3, 2.6, 2.2]}}}, "fastest_reaction_by_r²SCAN+rVV10_at_250_C": {"equation": "SiMe₃(NMe₂) → C₅H₁₄NSi* + H*, by C–H scission", "doubts": ["Some of these results are doubtful; see the notes after them."], "sort": "scission of one of its C–H bonds", "lengths_at_its_top_Å": {"C–H, parting": 1.39}, "bader_charge_of_the_gas's_atoms_at_its_end_e": -1.13, "reaction_energy_eV": {"r²SCAN+rVV10": -2.61, "rev-vdW-DF2": -2.16, "optB88-vdW": -2.03, "spread": "0.58 eV (22%)"}, "vibrations": "calculated", "log10_prefactor_per_second_at_250_C": 12.1, "notes_on_the_results": {"doubts": ["Its reaction energy is that of a lower form of the product, to which no way was calculated."]}}, "other_reactions": [{"equation": "SiMe₃(NMe₂) → SiMe₃* + NMe₂*", "doubts": ["Some of these results are doubtful; see the notes after them."], "r²SCAN+rVV10": {"reaction_energy_eV": -2.57}, "notes_on_the_results": {"doubts": ["No path was found.", "On its path the molecule comes near its periodic image, so the values include that contact."]}}]}, "SiO₂": {"cell": "1.45 nm², 101 atoms before the gas, 1×1 k-points and 540 eV", "whole_molecule": {"held_by": "1 hydrogen bond between its N and the face's H", "shortest_distances_Å": {"its N to the face's H": 1.61}, "its_most_stretched_bond": "Si–N, by 3%", "bader_charge_of_the_bound_molecule_e": 0.12, "binding_energy_eV": {"r²SCAN+rVV10": -1.08, "rev-vdW-DF2": -1.06, "optB88-vdW": -1.3, "HSE06-D3(BJ)": -1.18, "ωB97M-V": -1.06, "spread": "0.24 eV (22%)"}, "vibrations": "calculated", "desorption": {"log10_prefactor_per_second_at_250_C": 18.4, "log10_rate_constant_per_second": {"r²SCAN+rVV10": [6.5, 8.8, 10.3], "rev-vdW-DF2": [9.0, 10.5], "optB88-vdW": [4.0, 6.7, 8.6], "HSE06-D3(BJ)": [5.4, 9.6], "ωB97M-V": [6.9, 9.1, 10.6]}}}, "fastest_reaction_by_r²SCAN+rVV10_at_250_C": {"equation": "O–H* + SiMe₃(NMe₂) → O–SiMe₃* + HNMe₂", "doubts": ["Some of these results are doubtful; see the notes after them."], "sort": "exchange of its NMe₂ with the face's O–H", "lengths_at_its_top_Å": {"O–H, parting": 2.16, "H–N, forming": 1.02, "Si–O, forming": 1.93}, "reaction_energy_with_the_by_product_in_the_gas_eV": {"r²SCAN+rVV10": -0.99, "rev-vdW-DF2": -0.92, "optB88-vdW": -1.02, "HSE06-D3(BJ)": -1.01, "ωB97M-V": -1.0, "spread": "0.10 eV (10%)"}, "desorption_barrier_of_the_by_product_eV": {"r²SCAN+rVV10": 0.51, "rev-vdW-DF2": 0.47, "optB88-vdW": 0.66, "HSE06-D3(BJ)": 0.54, "ωB97M-V": 0.54, "spread": "0.19 eV (37%)"}, "vibrations": "calculated", "log10_prefactor_per_second_at_250_C": 12.1, "notes_on_the_results": {"doubts": ["An approximate top stands in for its transition state, so its rate is rough.", "Its top is a saddle that a separate search of ours found, and wasn't converged again here."]}}}}, "inhibitor_layers": {"W(110)": {"form": "a layer of SiC₅H₁₄N from SiMe₃(NMe₂), held by C–W and N–W bonds (SiMe₃(NMe₂) → SiC₅H₁₄N* + ½ H₂)", "molecules_in_the_cell": 3, "molecules_per_nm2": 2.0, "height_Å": 5.4, "bonds_to_the_face": {"Si–W": {"for_each_molecule": 0.3, "mean_Å": 3.18}, "C–W": {"for_each_molecule": 2.3, "mean_Å": 2.36}, "N–W": {"for_each_molecule": 1.0, "mean_Å": 2.4}}, "share_of_the_face_hidden_from_above": 0.84, "widest_opening_from_above_Å": 1.4, "widest_opening_with_one_missing_Å": 7.0, "energy_of_adding_the_first_eV": {"r²SCAN+rVV10": -1.63, "rev-vdW-DF2": -1.39, "optB88-vdW": -1.34, "spread": "0.29 eV (18%)"}, "loss_by_heat": {"equation": "C₅H₁₄NSi* → CH₂* + C₄H₁₂NSi*", "doubts": ["Only the scission of one of each molecule's Si–C bonds was searched. Its other bonds may part far sooner.", "Some of these results are doubtful; see the notes after them."], "reaction_energy_eV": {"r²SCAN+rVV10": -0.3, "rev-vdW-DF2": -0.24, "optB88-vdW": -0.12, "spread": "0.18 eV (60%)"}, "vibrations": "calculated and estimated", "log10_rate_of_crossing_its_top_per_molecule_per_second": {"r²SCAN+rVV10": [10.7, 11.0, 11.3], "rev-vdW-DF2": [10.5, 10.9, 11.1], "optB88-vdW": [9.7, 10.2, 10.6], "spread": [1.0, 0.8, 0.7]}, "notes_on_the_results": {"doubts": ["By r²SCAN+rVV10 at 250 °C its product mostly falls back, so its rate of crossing is an upper limit on its decomposing by this path.", "In C₅H₁₄NSi* → CH₂* + C₄H₁₂NSi* nothing was followed to the gas. Its products lie where the path ended, which may be far above their lowest places. So the molecule may decompose nearly as fast as it crosses that top."]}}, "loss_by_H₂O": {"equation": "C₅H₁₄NSi* + H₂O → SiMe₃(NMe₂) + OH*", "doubts": ["Some of these results are doubtful; see the notes after them."], "reaction_energy_with_the_by_product_in_the_gas_eV": {"r²SCAN+rVV10": 0.43, "rev-vdW-DF2": 0.32, "optB88-vdW": 0.3, "spread": "0.13 eV (30%)"}, "the_same_with_the_product_settled_to_a_lower_form_which_the_rates_do_not_use_eV": {"r²SCAN+rVV10": 0.1, "rev-vdW-DF2": 0.02, "optB88-vdW": 0.02, "spread": "0.08 eV (80%)"}, "vibrations": "calculated", "log10_rate_per_molecule_per_second": {"r²SCAN+rVV10": [-1.4, -0.8, -0.4], "rev-vdW-DF2": [-1.6, -1.0, -0.5], "optB88-vdW": [-0.6, -0.1, 0.2], "spread": [1.0, 0.9, 0.7]}, "notes_on_the_results": {"doubts": ["The layer is crowded, in that its weakest molecule gains 0.3 eV less than a lone one in r²SCAN+rVV10. Any one molecule's loss can relieve that, so a fast loss may only thin the layer."]}}}, "SiO₂": {"form": "a layer of SiC₃H₉ from SiMe₃(NMe₂), held by Si–O bonds, in place of some of the face's H (SiMe₃(NMe₂) + H* → SiC₃H₉* + C₂H₇N)", "molecules_in_the_cell": 4, "molecules_per_nm2": 2.8, "height_Å": 3.1, "bonds_to_the_face": {"Si–O": {"for_each_molecule": 1.0, "mean_Å": 1.67}}, "share_of_the_face_hidden_from_above": 0.79, "widest_opening_from_above_Å": 3.2, "widest_opening_with_one_missing_Å": 5.1, "face's_protons_left_in_the_cell": {"O–H": 2}, "energy_of_adding_the_first_eV": {"r²SCAN+rVV10": -1.06, "rev-vdW-DF2": -0.97, "optB88-vdW": -1.11, "HSE06-D3(BJ)": -1.12, "ωB97M-V": -1.06, "spread": "0.15 eV (14%)"}, "loss_by_heat": {"equation": "C₃H₉OSi* + H* → C₃H₁₀OSi", "doubts": ["Some of these results are doubtful; see the notes after them."], "reaction_energy_with_the_by_product_in_the_gas_eV": {"r²SCAN+rVV10": 2.16, "rev-vdW-DF2": 1.95, "optB88-vdW": 2.21, "HSE06-D3(BJ)": 2.31, "ωB97M-V": 2.17, "spread": "0.36 eV (17%)"}, "vibrations": "calculated and estimated", "log10_rate_per_molecule_per_second": {"r²SCAN+rVV10": [-5.6, -1.4, 1.1], "rev-vdW-DF2": [-3.7, -0.4, 1.9], "optB88-vdW": [-6.0, -1.5, 1.2], "HSE06-D3(BJ)": [-7.2, -2.5, 0.2], "ωB97M-V": [-5.7, -1.7, 0.8], "spread": [3.5, 2.1, 1.7]}, "notes_on_the_results": {"doubts": ["Its top has no imaginary vibration among the atoms that were moved, so it's very flat, or needs more of the face to move.", "A path with a saddle 0.28 eV lower was passed over, for its poorer product or its other stages.", "The step C₃H₉OSi* + H* → C₃H₁₀OSi uses up a cell's 2 remaining acidic H, so by itself it can take at most 2 of its 4 molecules, and only thins the layer.", "The layer is crowded, in that its weakest molecule gains 0.4 eV less than a lone one in r²SCAN+rVV10. Any one molecule's loss can relieve that, so a fast loss may only thin the layer."]}}, "loss_by_H₂O": {"equation": "C₃H₉Si* + H₂O → C₃H₁₀OSi + H*", "doubts": ["Some of these results are doubtful; see the notes after them."], "reaction_energy_with_the_by_product_in_the_gas_eV": {"rev-vdW-DF2": 0.29, "optB88-vdW": 0.51, "HSE06-D3(BJ)": 0.46, "ωB97M-V": 0.45}, "vibrations": "calculated", "log10_rate_per_molecule_per_second": {"rev-vdW-DF2": [-12.5, -9.8], "HSE06-D3(BJ)": [-14.0, -11.0, -9.0], "ωB97M-V": [-13.4, -10.5, -8.6]}, "notes_on_the_results": {"doubts": ["The layer is crowded, in that its weakest molecule gains 0.4 eV less than a lone one in r²SCAN+rVV10. Any one molecule's loss can relieve that, so a fast loss may only thin the layer."]}}}}, "precursor_on_a_full_layer": {"W(110)": {"note": "These take the layer as given, though r²SCAN+rVV10 doesn't show it to stay at 150 or 250 or 350 °C.", "cell": "1.48 nm², with 147 atoms in the slab and its layer, 2×2 k-points and a cutoff of 510 eV", "whole_molecule": {"held_by": "no bond or hydrogen bond, going by distances", "shortest_distances_Å": {"its Hf to an inhibitor's H": 3.19}, "height_of_its_Hf_above_the_undisturbed_layer's_highest_heavy_atom_Å": 1.9, "bader_charge_of_the_bound_molecule_e": -0.05, "binding_energy_eV": {"r²SCAN+rVV10": -0.39, "rev-vdW-DF2": -0.33, "optB88-vdW": -0.52, "spread": "0.19 eV (49%)"}, "vibrations": "estimated", "desorption": {"log10_rate_constant_per_second": {"r²SCAN+rVV10": ["at once", "at once", "at once"], "rev-vdW-DF2": ["at once", "at once", "at once"], "optB88-vdW": [11.6, 12.6, "at once"]}}}, "notes_on_the_results": {"doubts": ["The whole precursor binds more strongly once it has entered between the inhibitors, which is listed as a reaction."]}}, "SiO₂": {"note": "These take the layer as given, though r²SCAN+rVV10 doesn't show it to stay at 350 °C.", "cell": "1.45 nm², with 149 atoms in the slab and its layer, 1×1 k-points and a cutoff of 540 eV", "whole_molecule": {"held_by": "no bond or hydrogen bond, going by distances", "shortest_distances_Å": {"its Hf to an inhibitor's C": 2.93}, "height_of_its_Hf_above_the_undisturbed_layer's_highest_heavy_atom_Å": 0.3, "bader_charge_of_the_bound_molecule_e": -0.02, "binding_energy_eV": {"r²SCAN+rVV10": -0.53, "rev-vdW-DF2": -0.39, "optB88-vdW": -0.66, "HSE06-D3(BJ)": -0.67, "ωB97M-V": -0.62, "spread": "0.28 eV (53%)"}, "vibrations": "estimated", "desorption": {"log10_prefactor_per_second_at_250_C": 16.5, "log10_rate_constant_per_second": {"r²SCAN+rVV10": [11.5, 12.5, 13.1], "rev-vdW-DF2": ["at once", "at once", "at once"], "optB88-vdW": [11.3, 12.1], "HSE06-D3(BJ)": [9.8, 11.1, 12.0], "ωB97M-V": [10.4, 11.6, 12.4]}}}, "fastest_reaction_by_r²SCAN+rVV10_at_250_C": {"equation": "O–H* + HfCl₄ → O–HfCl₃* + HCl", "doubts": ["Some of these results are doubtful; see the notes after them."], "sort": "exchange of its Cl with the face's O–H", "lengths_at_its_top_Å": {"O–H, parting": 1.55, "H–Cl, forming": 1.36, "Hf–O, forming": 2.05}, "vibrations": "calculated and from the clean face and estimated", "log10_prefactor_per_second_at_250_C": 11.6, "notes_on_the_results": {"doubts": ["Its product is a lower form that another search met, perhaps at another place, and no path to that form was searched."]}}, "other_reactions": [{"equation": "O–[C₃H₉Si]* + HfCl₄ → O–HfCl₃* + [C₃H₉Si]Cl, where the inhibitor's group is in square brackets", "doubts": ["Some of these results are doubtful; see the notes after them."], "notes_on_the_results": {"doubts": ["Its saddle wasn't followed down to the reactants and the products.", "Its product is a lower form that another search met, perhaps at another place, and no path to that form was searched."]}}]}}, "precursor_on_a_layer_with_one_molecule_missing": {"W(110)": {"note": "These take the layer as given, though r²SCAN+rVV10 doesn't show it to stay at 150 or 250 or 350 °C.", "cell": "1.48 nm², with 126 atoms in the slab and its layer, 2×2 k-points and a cutoff of 510 eV", "not_searched": ["No further reaction was searched, since in the learned potential the precursor reacts freely with the face itself."], "whole_molecule": {"held_by": "bonding of its Hf to the face's W and bonding of its Cl to the face's W", "shortest_distances_Å": {"its Cl to the face's W": 2.53, "its Hf to the face's W": 2.74}, "height_of_its_Hf_above_the_undisturbed_layer's_highest_heavy_atom_Å": -2.4, "bader_charge_of_the_bound_molecule_e": -0.87, "binding_energy_eV": {"r²SCAN+rVV10": -3.66, "rev-vdW-DF2": -3.3, "optB88-vdW": -3.37, "spread": "0.36 eV (10%)"}, "vibrations": "estimated", "desorption": {"log10_prefactor_per_second_at_250_C": 18.3, "log10_rate_constant_per_second": {"r²SCAN+rVV10": [-24.6, -16.3, -10.8], "rev-vdW-DF2": [-20.3, -12.9], "optB88-vdW": [-21.1, -13.5, -8.4]}}}, "fastest_reaction_by_r²SCAN+rVV10_at_250_C": {"equation": "HfCl₄ → HfCl₃* + Cl*", "doubts": ["Some of these results are doubtful; see the notes after them."], "sort": "scission of its Hf–Cl bond", "lengths_at_its_top_Å": {"Hf–Cl, parting": 3.1}, "reaction_energy_eV": {"r²SCAN+rVV10": -3.46, "rev-vdW-DF2": -3.11, "optB88-vdW": -3.14, "spread": "0.35 eV (10%)"}, "vibrations": "from the clean face and estimated", "log10_prefactor_per_second_at_250_C": 13.1, "notes_on_the_results": {"doubts": ["By r²SCAN+rVV10 at 250 °C its product mostly falls back, so its rate rests on the assumed further step, and would be higher if that is quicker, as when its parts move apart on the metal or one of them desorbs."]}}}, "SiO₂": {"note": "These take the layer as given, though r²SCAN+rVV10 doesn't show it to stay at 350 °C.", "cell": "1.45 nm², with 137 atoms in the slab and its layer, 1×1 k-points and a cutoff of 540 eV", "whole_molecule": {"held_by": "bonding of its Hf to the face's O", "shortest_distances_Å": {"its Hf to the face's O": 2.35}, "height_of_its_Hf_above_the_undisturbed_layer's_highest_heavy_atom_Å": -0.4, "bader_charge_of_the_bound_molecule_e": -0.06, "binding_energy_eV": {"r²SCAN+rVV10": -0.91, "rev-vdW-DF2": -0.67, "optB88-vdW": -0.95, "HSE06-D3(BJ)": -0.96, "ωB97M-V": -1.04, "spread": "0.37 eV (41%)"}, "vibrations": "estimated", "desorption": {"log10_prefactor_per_second_at_250_C": 17.4, "log10_rate_constant_per_second": {"r²SCAN+rVV10": [6.4, 8.5, 9.9], "rev-vdW-DF2": [9.2, 10.8, 11.9], "optB88-vdW": [5.9, 8.1, 9.6], "HSE06-D3(BJ)": [5.8, 8.0], "ωB97M-V": [4.8, 7.2, 8.8]}}}, "fastest_reaction_by_r²SCAN+rVV10_at_250_C": {"equation": "O–H* + HfCl₄ → O–HfCl₃* + HCl", "sort": "exchange of its Cl with the face's O–H", "lengths_at_its_top_Å": {"O–H, parting": 1.37, "H–Cl, forming": 1.45, "Hf–O, forming": 2.12}, "desorption_barrier_of_the_by_product_eV": {"r²SCAN+rVV10": 0.49, "rev-vdW-DF2": 0.39, "optB88-vdW": 0.46, "HSE06-D3(BJ)": 0.42, "ωB97M-V": 0.45, "spread": "0.10 eV (20%)"}, "vibrations": "calculated and from the clean face and estimated", "log10_prefactor_per_second_at_250_C": 13.1}, "other_reactions": [{"equation": "O–[C₃H₉Si]* + HfCl₄ → O–HfCl₃* + [C₃H₉Si]Cl, where the inhibitor's group is in square brackets"}]}}, "comparison": {"about": "These are calculated steps on ideal slabs, and no forecast of whether or where a film grows, even where the methods agree. A rule that we built on such steps called 22 of 50 published cases of selective deposition rightly (44%), where always saying “no selectivity” gets 25. What follows comes from the same states as the rates above. The precursor's uptake is how often an empty site gains it for at least a second. Where the bound molecule stays that long, every collision is assumed to count, less any that a calculated saddle before that state turns back. Otherwise it's the collisions times the chance of its likeliest reaction that leaves its central atom there. It has a range where a product can fall back or carry that atom off, or where the whole molecule, if it ignored its neighbours, would fill most sites but leaves within a second, as the further step that uses that state up takes a second or no time. Where r²SCAN+rVV10 has a by-product leave within that second, its calculated exit is the further step, and gives no range. By our own criterion the inhibitor stays where a lone molecule takes the layer's form within 100 s at 100 Pa, and then can't return to the gas within a second. A form that loses an H to a metal, or an acidic one to a bare metallic nitride's N or a metal's adsorbed O (whose hop to the metal is assumed), stays instead unless it's over 0.2 eV uphill in free energy, with that H adsorbed or gone as H₂ at 0.1 Pa, and always where we lack the H's energy. The layer is then taken to be complete, unless heat removes one of its molecules, or takes one over the top of a scission on a metal (other than a β hydrogen's), within a second, which may only thin it, and the precursor then has no rate. Nor has it where a form that wouldn't last crosses such a top, or loses one of two fragments other than H, sooner than it returns to the gas. Otherwise, where no form stays the surface is taken to be clean, though a few molecules may still break there, and where only another form does, whose layer wasn't calculated, the precursor has no rate. A layer is full by our own cut-off on what a further molecule gains, and a missing molecule's site is as it was before the inhibitor came. Further bonds, cross-links and reactions of a molecule's leftover ligands are left out, and only a few sorts of loss were searched. A form that has given off a by-product is assumed not to return, though on a hydroxylated oxide it might, by taking a neighbouring OH's proton.", "the_inhibitor's_fate": {"W(110)": {"note": "These leave out a possible way of decomposing, which wasn't searched.", "r²SCAN+rVV10": ["thins or decomposes", "thins or decomposes", "thins or decomposes"], "rev-vdW-DF2": ["thins or decomposes", "thins or decomposes", "thins or decomposes"], "optB88-vdW": ["thins or decomposes", "thins or decomposes", "thins or decomposes"]}, "SiO₂": {"r²SCAN+rVV10": ["stays", "stays", "is thinned by heat"], "rev-vdW-DF2": ["stays", "stays", "is thinned by heat"], "optB88-vdW": ["stays", "stays", "is thinned by heat"], "HSE06-D3(BJ)": ["stays", "stays", "is thinned by heat"], "ωB97M-V": ["stays", "stays", "is thinned by heat"]}}, "log10_of_the_precursor's_uptake_on_W(110)_over_that_on_SiO₂": {"without the inhibitor": {"r²SCAN+rVV10": [0.0, 0.0, 0.0], "rev-vdW-DF2": [0.1, 0.4, 1.0], "optB88-vdW": [0.0, 0.0, 0.1], "spread": [0.1, 0.4, 1.0]}}, "at_250_C": {"the inhibitor": "By r²SCAN+rVV10, on W(110) the inhibitor thins or decomposes, and on SiO₂ it stays. On W(110) heat breaks up a better-held molecule of the layer in very roughly 10^-11 s (C₅H₁₄NSi* → CH₂* + C₄H₁₂NSi*, -0.3 eV), though its fragments may rejoin. What that leaves can differ from the calculated gap. On W(110) H₂O removes a better-held molecule of the layer in about 10^1 s (C₅H₁₄NSi* + H₂O → SiMe₃(NMe₂) + OH*, +0.4 eV), which may only thin it, as it's crowded. What that leaves can differ from the calculated gap. On SiO₂ the inhibitor's own barrier is rough, as its top is no saddle. On SiO₂ heat removes a better-held molecule of the layer in very roughly 10^1 s (C₃H₉OSi* + H* → C₃H₁₀OSi, +2.2 eV), but that uses up the acidic H, and so only thins it. What that leaves can differ from the calculated gap. On SiO₂ one more molecule would still lower the free energy, by about 0.5 eV. On SiO₂ our full layer is denser than most measured trimethylsilyl layers on silica, so a real one may block far less.", "without the inhibitor": "By r²SCAN+rVV10, on W(110) the precursor binds by 3.1 eV and stays, and is assumed to be taken up at every collision, which is an upper limit, as any barrier on its way in is left out. On SiO₂ the precursor is taken up by reacting (O–H* + HfCl₄ → O–HfCl₃* + HCl), at about 10^4 s⁻¹. Its calculated uptake is within tenfold on the two by all 3 methods. It's over 1 s⁻¹ on both by all 3 methods."}}}